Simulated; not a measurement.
{"formula": "Cm4VO4Se4", "space_group": "C2/m", "property": "band gap", "method": {"name": "HSE06, without phonons or spin–orbit coupling, but for the values that name the coupling", "program": "dft", "known_error": "We have no test on such magnets, and in our tests on four magnetic dioxides of actinides HSE06 missed the measured gap by 0.3 eV on average."}, "notes": ["Whether the gap is direct is judged in the zone of the magnetic cell, which is twice as large as the crystal's primitive cell and folds its bands.", "HSE06 can hold up moments and open a false gap in a compound that is really a metal, as many with one d electron or a mixed valence are.", "That is with the moments along c, and is only an estimate, since a magnet's band edges may be other states in the two methods.", "The remaining notes are on the crystal's structure and ground state.", "Nearly all the compounds of Cm from which the hull is built are copies of like elements' compounds, so a missing competing phase is likelier than usual.", "r²SCAN can choose the wrong magnetic order, or give one to a crystal that really has none."], "caution": "The crystal's structure or ground state is in some doubt; see the notes after the results.", "values": {"band_gap_eV": 1.84, "gap_type": "direct", "least_direct_gap_eV": 1.84, "band_gap_with_spin_orbit_eV": 1.74}, "structure": {"cell": {"a": 16.139, "b": 3.817, "c": 9.655, "beta": 118.33}, "sites": [["Cm", "4i", 0.2232, 0, 0.3193], ["Cm", "4i", 0.4764, 0, 0.6701], ["V", "2a", 0, 0, 0], ["O", "4i", 0.0498, 0, 0.2146], ["O", "4i", 0.3179, 0, 0.591], ["Se", "4i", 0.1161, 0, 0.6318], ["Se", "4i", 0.3833, 0, 0.9836]], "relaxed_in": "r²SCAN", "starting_structure": "a guess, made by putting other elements into another crystal's structure, with its cell estimated from like compounds, by learned potentials and a fit to DFT's volumes"}, "ground_state": {"method": "r²SCAN", "program": "dft", "energy_above_hull_meV_per_atom": 0, "band_gap_eV": 0.91, "band_gap_with_spin_orbit_eV": 0.81, "magnetic_order": "antiferromagnetic"}, "notes_on_the_results": {"notes": ["The gap with spin–orbit coupling is HSE06's, less the 0.10 eV that the coupling takes from the gap in r²SCAN on this structure.", "The remaining notes are on the crystal's structure and ground state.", "The ground state's band edges weren't searched for again with spin–orbit coupling, so its gap with that may be too wide."]}, "run_times": {"this_property": ["HSE06 single point with band energies (26 atoms, 18 k-points, bands at 9 k-points, spin-polarised): 21 min on 32 vCPUs (Intel Xeon)."]}}